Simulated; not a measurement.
{"formula": "SnGe3O8", "space_group": "Immm", "property": "point defect", "of": {"defect": "Sb on Ge's site", "site": ["Ge", "4f", 0.2527, 0.5, 0]}, "method": {"name": "DD-RSH-CAM supercell at one k-point, with the atoms relaxed from where r²SCAN left them after a search in PBEsol, and corrected for its size, with r²SCAN's changes of energy in a larger supercell of 252 atoms", "program": "VASP 6.6.1, with our DFT code for the band gap and the permittivities, and pydefect 0.10.1 for the correction", "known_error": "Seventeen donors' levels were 0.19 eV from measured ones on average, but the six deeper than 0.1 eV were 0.4 off and the worst 1.7; those tests had no larger supercell and no relaxation in the hybrid."}, "notes": ["Only the nearest neighbours are listed, so longer bonds may be left out. An element's sites are numbered in the order in which the structure lists them.", "The remaining notes are on the crystal's structure and ground state.", "The gap of an oxide of Zn, Cd, In or tetravalent Sn in r²SCAN is often half the real one."], "caution": "Some of these results are doubtful; see the notes after them.", "structure": {"cell": {"a": 5.914, "b": 6.322, "c": 6.424}, "sites": [["Sn", "2a", 0, 0, 0], ["Ge", "2b", 0, 0.5, 0.5], ["Ge", "4f", 0.2527, 0.5, 0], ["O", "4i", 0, 0, 0.3144], ["O", "4j", 0.5, 0, 0.3107], ["O", "8n", 0.2667, 0.1998, 0]], "relaxed_in": "r²SCAN", "starting_structure": "an ordered model of a disordered alloy, made by putting other elements into a structure from the Materials Project or the Crystallography Open Database and relaxing it with the learned potential PET-OMat"}, "values": {"host_band_gap_eV": 4.66, "stable_charges": [1, 0], "further_charges_may_be_stable": true, "transition_levels": [{"charges": "+1/0", "above_valence_band_eV": 4.64, "below_conduction_band_eV": 0.02, "kind": "shallow donor"}]}, "ground_state": {"method": "r²SCAN", "program": "our DFT code", "energy_above_hull_meV_per_atom": 42, "magnetic_order": "none"}, "notes_on_the_results": {"notes": ["Charges from +1 to −1 were calculated, in a supercell of 96 atoms whose images lie 10.8 Å apart. There, at one mean-value k-point, away from Γ, VASP relaxed 19 defect structures with PBEsol, and then, with r²SCAN, the best at each charge that the defect held. A relaxation stops, often at its first step in the second functional, once it is predicted to gain under 4 meV more in the first or 8 meV in the second, and that gain is counted. One that runs out of steps may have up to 50 meV left. The size correction (after Kumagai and Oba) uses a static permittivity of 10.8 to 19.6 by axis. Each of two sites of Ge had its own search through the charges. The numbers here are for the site Ge2, on which the defect costs least in r²SCAN, to within 0.05 eV, at a charge of +1.", "VASP then relaxed the perfect cell and two of the defect's structures in DD-RSH-CAM, on the same lattice. The perfect cell's atoms moved by up to 0.01 Å, which gained 0.10 eV, and the defect's structures were given the same moves beforehand. The valence-band top is the perfect cell's highest level, moved by r²SCAN's step from its k-point to the true top. The gap of 4.66 eV is DD-RSH-CAM's by our DFT code on r²SCAN's structure, plus the 0.06 eV by which relaxing widened it at the cell's k-point. These values leave out spin–orbit coupling, which hardly changes the ground state's gap. DD-RSH-CAM's share of exact exchange falls from 100% at short range to 24% at long range, which is the inverse of the crystal's electronic permittivity, and is half way between at 0.3 Å.", "With r²SCAN, VASP also relaxed the states that are stable or nearly so in a larger supercell, of 252 atoms whose images lie 14.1 Å apart, and corrected them likewise. That changed their energies by −0.02 eV at +1. DD-RSH-CAM wasn't run in that cell, and its energies at those charges are given the same changes.", "As the Fermi level rises through the gap, the defect's charge goes from +1 to 0. (+1/0) is shallow: no deeper state of its electron was found, and a hydrogen-like model with a calculated band mass of 0.25 free-electron masses binds it by roughly 0.017 eV. No negative state was found to be stable in the gap.", "Counting from the valence-band top, the study from r²SCAN's energies, in HSE06's gap of 3.3 eV, has (+1/0) shallow, about 0.017 eV from the conduction-band bottom by a hydrogen-like model.", "At a charge of +1, it has 6 O at 1.95 Å, where Ge had 6 O at 1.88 to 1.92 Å.", "In DD-RSH-CAM some of the charge is in a band at a charge of 0, so that state is left out.", "The defect's own relaxation in DD-RSH-CAM gained 0.03 eV at +1.", "At a charge of −1 the extra electrons spread widely from each of the search's usual starting structures that settled in PBEsol, whose conduction band lies too low. So four distorted starting structures were relaxed again at a k-point where that band lies 0.73 eV higher. None gave a settled structure with those electrons localised in the gap. A DX centre isn't ruled out.", "The levels on the other site are only for information, and are from r²SCAN's energies in the first supercell, counted from HSE06's valence-band top. On Ge1 it costs 0.15 eV more in mid-gap, and has (+1/0) shallow, about 0.017 eV from the conduction-band bottom by a hydrogen-like model.", "These further numbers aren't settled. A state at a charge of 0 isn't counted, since some of the charge is in a band. If it is counted, then by DD-RSH-CAM's own states, at +1 and 0, (+1/0) lies 0.48 eV inside the conduction band. The energy of so spread an electron depends on the cell. At its one k-point, the perfect crystal's lowest empty level lies 1.09 eV above the conduction-band bottom, and the electron gains up to 0.44 eV by exchange with itself.", "A shallow level's depth isn't the hybrid's own, since the model takes its mass and permittivity from the study in r²SCAN. In our tests on nine oxides of Zn, Cd or main-group metals, DD-RSH-CAM's gap was always wider than the measured one, by 0.7 eV on average. So this gap may be too wide, and levels may lie nearer one edge or both than is given."]}, "run_times": {"this_property": ["Our DFT code, r²SCAN DFPT permittivity and Born charges with their ground state (12 atoms, 5×5×5 k-mesh, further k-points of its own for the field's response): 19 s on 16 vCPUs (AMD EPYC).", "Our DFT code, RPA@r²SCAN dielectric matrix at one q-point with its ground state (12 atoms, 4 k-points, 1,078 empty bands, 150 eV screening cutoff): 12 s on 16 vCPUs (AMD EPYC).", "Our DFT code, DD-RSH-CAM single point (12 atoms, 108 k-points): 33 s on 16 vCPUs (AMD EPYC).", "Our DFT code, r²SCAN single point (12 atoms, 72 k-points): 5 s on 4 vCPUs (Intel Xeon 6975P-C).", "Our DFT code, HSE06 single point (12 atoms, 108 k-points): 17 s on 16 vCPUs (AMD EPYC).", "Our DFT code, r²SCAN single point with band energies (12 atoms, 192 k-points, bands at 4 k-points): 6 s on 4 vCPUs (AMD EPYC 9R45).", "Our DFT code, r²SCAN DFPT Γ-point phonons, permittivity and Born charges with their ground state (12 atoms, 5×5×5 k-mesh, further k-points of its own for the field's response): 95 s on 4 vCPUs (Intel Xeon 6975P-C).", "pydefect, finite-size charge corrections, 30 runs: 2 to 4 s each on 4 vCPUs, summing to 76 s.", "Its runs, timed or not, include those on the perfect crystal, and the semilocal search for the defect's structures."]}}